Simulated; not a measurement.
{"formula": "NaMgAl(SO4)3", "space_group": "R3c", "property": "refractive index and optical absorption", "method": {"name": "r²SCAN by independent particles, moved to HSE06's gap, without excitons, local fields, phonons or spin–orbit coupling", "program": "dft", "known_error": "In our tests on 54 crystals with direct gaps over 1.2 eV, it missed the refractive index measured below the gap by 3% on average, while Abbe numbers were about a quarter too high, and absorption near the edge was often only half the measured."}, "notes": ["The onsets share the error of HSE06's gap. In our tests on 19 crystals other than halides to which it gave over 6 eV, HSE06 missed the measured gap, mostly an edge of absorption, by 0.65 eV on average, and was usually too narrow.", "The remaining notes are on the crystal's structure and ground state.", "The gap in r²SCAN is typically 20 to 30% too narrow, by our tests."], "structure": {"cell": {"a": 8.401, "c": 21.506}, "sites": [["Na", "6a", 0, 0, 0.0008], ["Mg", "6a", 0, 0, 0.143], ["Al", "6a", 0, 0, 0.3513], ["S", "18b", 0.0488, 0.37, 0.4145], ["O", "18b", 0.0108, 0.202, 0.6922], ["O", "18b", 0.0429, 0.19, 0.4108], ["O", "18b", 0.1428, 0.472, 0.7527], ["O", "18b", 0.1581, 0.4613, 0.4713]], "relaxed_in": "r²SCAN", "starting_structure": "a calculated one from the Materials Project"}, "values": {"refractive_index_at_long_wavelengths": 1.55, "electronic_permittivity": 2.4, "refractive_index_at_589_nm": 1.56, "refractive_index_at_589_nm_by_polarisation": {"across c": 1.55, "along c": 1.57}, "birefringence_at_long_wavelengths": 0.012, "birefringence_at_589_nm": 0.012, "abbe_number": 90, "onset_of_direct_absorption_at_1_per_μm_eV": 8.78, "onset_above_band_gap_eV": 1.31, "onset_of_direct_absorption_at_10_per_μm_eV": 9.69, "direct_absorption_at_589_nm_per_μm": 0, "efficiency_of_an_ideal_solar_cell_0.5_μm_thick_by_direct_absorption_percent": 0.0}, "ground_state": {"method": "r²SCAN", "program": "dft", "energy_above_hull_meV_per_atom": 8, "magnetic_order": "none"}, "notes_on_the_results": {"notes": ["Every transition is moved up by 1.20 eV, which makes the least direct gap 7.47 eV, as in HSE06. That is also its band gap.", "The transition across r²SCAN's least direct gap, at Γ, is forbidden or nearly so: its Kane energy 2|p|²/m is under 0.01 eV. The first transition at that point whose mean Kane energy is 1 eV or more lies 2.11 eV higher.", "Direct absorption that is under 1 per μm, but can still matter in a thick piece, begins at the least direct gap of 7.47 eV.", "Some polarisation reaches 1 per μm at 8.64 eV, and at 9.20 eV all of them do, a spread of 0.56 eV. By axis, it is first reached at 8.64 eV across c and 9.20 eV along c.", "Up to 14 eV, the mean ε₂, smoothed by 0.1 eV, has a peak of 3.5 at 11.9 eV."]}, "run_times": {"this_property": ["HSE06 single point with band energies (36 atoms, 16 k-points, bands at 2 k-points): 82 s on 16 vCPUs (Intel Xeon).", "r²SCAN single point with independent-particle optics (36 atoms, 50 k-points, 217 bands, k·p interpolation between the k-points): 2.8 min on 4 vCPUs (Intel Xeon).", "r²SCAN single point with independent-particle optics (36 atoms, 50 k-points, 1 k-point for the optics, 69 empty bands): 66 s on 4 vCPUs (Intel Xeon).", "Together these used 38 vCPU-minutes."]}}